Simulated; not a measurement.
{"material": "ZrO2 with Sc on 6.25% of the cation sites, compensating vacancies on 1.56% of the O sites and uncompensated vacancies on 1.56% of the O sites, stress-free", "series": ["ZrO2 with 2 Sc on cation sites, 1 anion vacancy and n uncompensated anion vacancies, in a cell of 32 formula units, stress-free: the number n changes", "Fluorite oxides with 2 Sc on cation sites, 1 anion vacancy and 1 uncompensated anion vacancy, in a cell of 32 formula units, stress-free: the host changes", "ZrO2 with 2 X on cation sites, 1 anion vacancy and 1 uncompensated anion vacancy, in a cell of 32 formula units, stress-free: the element X changes"], "method": "Plane-wave PAW DFT in our DFT code, with static nuclei, in a neutral periodic cell of 32 formula units, Zr30Sc2O62. Structures were searched with the learned potential PET-MAD, which also proposed the steps, and relaxed on r²SCAN+rVV10's forces at the k-point (¼, ¼, ¼). Values in r²SCAN, PBEsol and LDA are each relaxed again in that functional, on its own lattice, and HSE06's are single points on the r²SCAN+rVV10 structures. Energies, gaps and charges are taken on four k-points that include Γ, after a search for lower electronic states, which also tries spin in the main method, and in the others if the gap is narrow. A gap is between the last filled and the first empty level there, a defect's included. The smooth cutoff is centred at 570 eV, or 510 eV in HSE06. The cell's edges are free and its angles held. The polar phase's long axis is a, its polar and spacer layers alternate along b, and its polar axis is c. Space groups are those of the pure oxides. The starting state was tested for a plateau by relaxing its atoms further, towards 0.001 eV/Å, and then its cell if they moved, and any fall of over 0.5 meV per formula unit was kept. The reversed states and any minimum on a route weren't tested so. The cations are in one fixed quasi-random arrangement. Coordinations are Hoppe's effective ones, with their weighted bond lengths. The dopants' and vacancies' sites aren't searched again in the reversed state, so it can differ in energy. Uniform reversal is a climbing elastic band on which the rows of anions along c are held in step, as is the ions' net shift along a and b. The atoms are otherwise free. A barrier is its top over the starting state. That top wasn't tested for a second unstable direction, so a lower way may lie beside it. The polarisation is half the charge that a reversal moves along c, by Berry phases. Those phases, and the images' and the reversed state's energies, are at (¼, ¼, ¼). The steepest slope is the field along c at which the band's own path would run downhill throughout. Nothing is relaxed in a field, so it only estimates the intrinsic coercive field. Real films switch by nuclei and moving walls, at lower fields. The free path holds no atoms, and its barrier depends on the cell's size. It was searched with PET-MAD, on which its way between the saddles rests. The other methods have only the saddle that is highest in the main one. PET-MAD would relax an uncompensated vacancy as a charged one, so it searched with those filled, and DFT refined the summits with them empty. So a path that begins at such a vacancy wasn't looked for.", "known_errors": ["The checks against measurements give mean differences, for r²SCAN+rVV10 unless another method is named. Our marks were set beforehand. A value's is in brackets, and changes between compositions or stresses have to be within 50% of their size, with 80% going the right way.", "The polarisation by the tetragonal route, against spontaneous ones inferred from Y-doped HfO2 films: 12% off on 3 values (mark 20%). This met our marks.", "That polarisation, against √3 times the remanent one of (111) HfO2 films with Ce, Y or Zr: 2.1 times as large on 5 values (mark 20%); the changes are 46% off; 2 of 2 go the right way. This missed our marks. A remanent value counts only the part of a film that is polar and switches.", "The steepest slope of a uniform reversal's energy against its polarisation, on the route where it's least, against the coercive fields along c of (111) HfO2 films with Ce, Y or Zr: 7.7 times as large on 5 values (mark 50%). This missed our marks. Films switch by nuclei and moving walls.", "Barriers have no measured values. Other dopants weren't checked, nor the effects of vacancies or strain.", "VASP's r²SCAN+rVV10 differs by 4% on 22 barriers (of 74 meV per formula unit on average).", "In undoped crystals, on 24 barriers (of 106 meV per formula unit on average), the differences from the RPA are 5% for r²SCAN+rVV10, 7% for r²SCAN, 5% for PBEsol, 9% for LDA and 12% for HSE06.", "The free path is searched twice, the second time harder, and the lower sound one is kept. ", "Our DFT code warns that the Berry phases' mesh is coarse, but 2×2×4 k-points changed 15 polarisations by 0.3% at most.", "Another quasi-random arrangement of the dopants changed 48 uniform barriers by 11% on average, and 37 meV per formula unit at most."], "starting_state": {"r²SCAN+rVV10": {"a_b_c_A": [5.256, 5.057, 5.087], "volume_per_cation_site_A3": 33.8, "by_element": {"Sc": {"bond_A": 2.137, "bader_charge_e": 2.12}, "Zr": {"bond_A": 2.142, "bader_charge_e": 2.65}, "O": {"coordination": 3.4, "bond_A": 2.141, "bader_charge_e": -1.35}}, "mean_anion_shifts_from_fluorite_A": {"tetragonal_along_a": 0.348, "polar_along_c": 0.273, "antipolar_along_c": 0.271}}, "gap_eV": {"r²SCAN+rVV10": 1.56, "HSE06": 2.2}}, "uniform_reversal": {"by the tetragonal structure": {"motion": "The threefold oxygens go back through their fluorite sites, and the same layers end polar.", "polarisation_uC_per_cm2": {"r²SCAN+rVV10": 49.7, "r²SCAN": 47.8, "PBEsol": 50.6, "LDA": 52.4}, "steepest_slope_as_a_field_there_and_back_MV_per_cm": {"r²SCAN+rVV10": [8.4, 7.7], "r²SCAN": [8.5, 7.7], "PBEsol": [7.9], "LDA": [9.9, 8.2]}, "r²SCAN+rVV10": {"tetragonal_minimum": "yes", "anions'_mean_travel_against_the_cations_A": 0.551, "effective_charge_of_an_anion_over_that_travel_e": -1.97, "images": {"charge_switched_uC_per_cm2": [0.0, 5.6, 11.5, 17.9, 24.4, 35.1, 47.4, 57.7, 67.2, 76.1, 85.0, 92.5, 99.5], "largest_force_left_eV_per_A": 0.08}}, "top": {"r²SCAN+rVV10": {"a_b_c_A": [5.226, 5.083, 5.093], "volume_per_cation_site_A3": 33.83, "by_element": {"Sc": {"coordination": 6.1, "bond_A": 2.129, "bader_charge_e": 2.12}, "Zr": {"coordination": 6.3, "bond_A": 2.136, "bader_charge_e": 2.65}, "O": {"coordination": 3.3, "bond_A": 2.136, "bader_charge_e": -1.35}}, "mean_anion_shifts_from_fluorite_A": {"tetragonal_along_a": 0.296, "polar_along_c": -0.141, "antipolar_along_c": -0.113}}, "gap_eV": {"r²SCAN+rVV10": 1.54, "HSE06": 2.21}}}, "with the layers changing roles": {"motion": "The spacer layers turn polar as the polar ones turn into spacers. Halfway is the Pbcn structure, or the tetragonal one where the antipolar shift vanishes.", "polarisation_uC_per_cm2": {"r²SCAN+rVV10": 53.1, "r²SCAN": 51.3, "PBEsol": 53.9, "LDA": 55.6}, "steepest_slope_as_a_field_there_and_back_MV_per_cm": {"r²SCAN+rVV10": [8.2], "r²SCAN": [6.4], "LDA": [7.7]}, "antipolar_shift_near_halfway_A": {"r²SCAN+rVV10": 0.01, "r²SCAN": 0.01, "PBEsol": 0.01, "LDA": 0.0}, "r²SCAN+rVV10": {"anions'_mean_travel_against_the_cations_A": 0.551, "effective_charge_of_an_anion_over_that_travel_e": -2.1, "images": {"charge_switched_uC_per_cm2": [0.0, 4.2, 8.4, 12.7, 17.2, 21.8, 27.2, 33.2, 41.3, 48.2, 54.3, 62.1, 69.3, 75.3, 80.0, 84.9, 89.5, 94.9, 101.2, 106.3], "largest_force_left_eV_per_A": 0.07}}, "top": {"r²SCAN+rVV10": {"a_b_c_A": [5.223, 5.087, 5.089], "volume_per_cation_site_A3": 33.8, "by_element": {"Sc": {"coordination": 6.0, "bond_A": 2.13, "bader_charge_e": 2.12}, "Zr": {"coordination": 6.3, "bond_A": 2.139, "bader_charge_e": 2.65}, "O": {"coordination": 3.3, "bond_A": 2.139, "bader_charge_e": -1.35}}, "mean_anion_shifts_from_fluorite_A": {"tetragonal_along_a": 0.292, "polar_along_c": -0.134, "antipolar_along_c": 0.117}}, "gap_eV": {"r²SCAN+rVV10": 1.44, "HSE06": 2.06}}}, "across the cation planes": {"motion": "The threefold oxygens go on through a plane of cations, by the Pbcm structure. That moves charge the opposite way to the other two routes.", "polarisation_uC_per_cm2": {"r²SCAN+rVV10": 66.3, "r²SCAN": 67.7, "PBEsol": 66.1, "LDA": 66.2}, "steepest_slope_as_a_field_there_and_back_MV_per_cm": {"r²SCAN+rVV10": [13.9, 13.4], "r²SCAN": [14.9, 14.5], "PBEsol": [14.3, 13.9], "LDA": [14.1, 13.8]}, "r²SCAN+rVV10": {"anions'_mean_travel_against_the_cations_A": 0.719, "effective_charge_of_an_anion_over_that_travel_e": -2.01, "images": {"charge_switched_uC_per_cm2": [0.0, 7.9, 18.3, 31.6, 48.2, 67.6, 84.7, 101.1, 115.4, 125.4, 132.6], "largest_force_left_eV_per_A": 0.07}}, "top": {"r²SCAN+rVV10": {"a_b_c_A": [5.288, 5.017, 4.967], "volume_per_cation_site_A3": 32.94, "by_element": {"Sc": {"coordination": 5.4, "bond_A": 2.088, "bader_charge_e": 2.1}, "Zr": {"coordination": 6.0, "bond_A": 2.127, "bader_charge_e": 2.63}, "O": {"coordination": 3.1, "bond_A": 2.113, "bader_charge_e": -1.34}}, "mean_anion_shifts_from_fluorite_A": {"tetragonal_along_a": 0.369, "polar_along_c": 0.626, "antipolar_along_c": 0.626}}, "gap_eV": {"r²SCAN+rVV10": 1.28, "HSE06": 1.87}}}}, "easiest_uniform_route": {"r²SCAN+rVV10": "with the layers changing roles", "r²SCAN": "with the layers changing roles", "PBEsol": "with the layers changing roles", "HSE06": "with the layers changing roles or by the tetragonal structure (within 2 meV)"}, "r²SCAN+rVV10_structure_at_the_top_with_the_layers_changing_roles": {"cell_A": [[10.446, 0.0, 0.0], [0.0, 10.175, 0.0], [0.0, 0.0, 10.178]], "fractional_positions": {"Sc": "0.0089 0.9909 0.0319; 0.2315 0.5013 0.2876", "Zr": "0.0102 0.9958 0.5274; 0.9921 0.2520 0.2755; 0.9884 0.2587 0.7810; 0.0138 0.4942 0.0319; 0.0112 0.4916 0.5289; 0.9922 0.7513 0.2756; 0.9887 0.7575 0.7794; 0.2414 0.9910 0.2804; 0.2382 0.9887 0.7752; 0.2359 0.2290 0.0074; 0.2632 0.2535 0.5251; 0.2392 0.4985 0.7784; 0.2539 0.7525 0.0305; 0.2637 0.7502 0.5253; 0.5032 0.0027 0.0280; 0.5096 0.0036 0.5207; 0.5048 0.2394 0.2813; 0.4912 0.2607 0.7830; 0.5145 0.5081 0.0168; 0.5062 0.4949 0.5220; 0.4933 0.7502 0.2739; 0.4899 0.7622 0.7755; 0.7493 0.9977 0.2732; 0.7438 0.9966 0.7764; 0.7556 0.2546 0.0267; 0.7594 0.2547 0.5278; 0.7417 0.4984 0.2749; 0.7456 0.5007 0.7726; 0.7579 0.7593 0.0245; 0.7583 0.7559 0.5261", "O": "0.1589 0.0975 0.1284; 0.0881 0.1067 0.3726; 0.1727 0.1029 0.6186; 0.0939 0.1185 0.8838; 0.1186 0.3572 0.1483; 0.1424 0.3615 0.4037; 0.1082 0.3615 0.6512; 0.1378 0.3679 0.8972; 0.1629 0.6034 0.1255; 0.0846 0.6068 0.3773; 0.1674 0.6053 0.6247; 0.0825 0.6078 0.8755; 0.1085 0.8571 0.1508; 0.1465 0.8636 0.4014; 0.1050 0.8649 0.6502; 0.1403 0.8630 0.8989; 0.4018 0.1600 0.1244; 0.3541 0.1262 0.3854; 0.4246 0.1494 0.6281; 0.3407 0.1344 0.8701; 0.3942 0.3793 0.3827; 0.3565 0.3884 0.6494; 0.3856 0.3809 0.9198; 0.4078 0.6311 0.1289; 0.3386 0.6380 0.3783; 0.4193 0.6428 0.6252; 0.3367 0.6414 0.8759; 0.3567 0.8844 0.1503; 0.3987 0.8767 0.4009; 0.3558 0.8842 0.6516; 0.3903 0.8861 0.9034; 0.6492 0.1258 0.1456; 0.6705 0.1018 0.6162; 0.5889 0.1181 0.8829; 0.5940 0.3775 0.1480; 0.6457 0.3620 0.3955; 0.6055 0.3644 0.6478; 0.6423 0.3738 0.8971; 0.6596 0.6207 0.1305; 0.5874 0.6105 0.3777; 0.6665 0.6049 0.6202; 0.5904 0.6183 0.8737; 0.6037 0.8755 0.1497; 0.6479 0.8783 0.4012; 0.6064 0.8655 0.6503; 0.6388 0.8748 0.9024; 0.9039 0.1367 0.1304; 0.8340 0.1411 0.3802; 0.9196 0.1415 0.6297; 0.8319 0.1495 0.8741; 0.8559 0.3829 0.1490; 0.8944 0.3856 0.3974; 0.8589 0.3852 0.6502; 0.8908 0.3905 0.9011; 0.9111 0.6376 0.1250; 0.8323 0.6444 0.3733; 0.9155 0.6414 0.6256; 0.8322 0.6497 0.8723; 0.8563 0.8803 0.1492; 0.8982 0.8848 0.3975; 0.8563 0.8857 0.6475; 0.8899 0.8916 0.8969"}}, "run_times": ["tighter r²SCAN+rVV10 relaxations of the phases in our DFT code, 4 runs (94 atoms): 76 to 120 s each on 8 vCPUs (AMD EPYC, Intel Xeon).", "one route's r²SCAN+rVV10 relaxations and elastic bands in our DFT code, with starts and steps from PET-MAD, 3 runs (94 atoms): 1,373 to 10,806 s each on 8 vCPUs (Intel Xeon).", "a search for paths with PET-MAD, and its r²SCAN+rVV10 saddles in our DFT code, 2 runs (94 atoms): 820 to 2,167 s each on 16 vCPUs (AMD EPYC, Intel Xeon).", "r²SCAN+rVV10 single points in our DFT code, with a search for lower electronic states and Bader charges (94 atoms): 1,199 s on 16 vCPUs (AMD EPYC).", "the phases, bands and saddle relaxed again in r²SCAN, in our DFT code, with steps from PET-MAD (94 atoms): 6,322 s on 8 vCPUs (AMD EPYC).", "tighter r²SCAN relaxations of the phases in our DFT code (94 atoms): 352 s on 8 vCPUs (Intel Xeon).", "r²SCAN single points in our DFT code, with a search for lower electronic states (94 atoms): 1,055 s on 8 vCPUs (Intel Xeon).", "the phases, bands and saddle relaxed again in PBEsol, in our DFT code, with steps from PET-MAD (94 atoms): 3,786 s on 8 vCPUs (AMD EPYC).", "tighter PBEsol relaxations of the phases in our DFT code (94 atoms): 107 s on 8 vCPUs (AMD EPYC).", "PBEsol single points in our DFT code, with a search for lower electronic states (94 atoms): 667 s on 8 vCPUs (Intel Xeon).", "the phases, bands and saddle relaxed again in LDA, in our DFT code, with steps from PET-MAD (94 atoms): 13,497 s on 8 vCPUs (Intel Xeon).", "tighter LDA relaxations of the phases in our DFT code (94 atoms): 108 s on 8 vCPUs (AMD EPYC).", "LDA single points in our DFT code, with a search for lower electronic states (94 atoms): 101 s on 8 vCPUs (AMD EPYC).", "HSE06 single points in our DFT code, with a search for lower electronic states (94 atoms): 7,007 s on 16 vCPUs (Intel Xeon).", "r²SCAN+rVV10 single points in our DFT code, with a search for lower electronic states and Berry phases (94 atoms): 2,403 s on 16 vCPUs (Intel Xeon).", "r²SCAN single points in our DFT code, with a search for lower electronic states and Berry phases (94 atoms): 6,834 s on 8 vCPUs (Intel Xeon).", "PBEsol single points in our DFT code, with a search for lower electronic states and Berry phases (94 atoms): 1,459 s on 8 vCPUs (Intel Xeon).", "LDA single points in our DFT code, with a search for lower electronic states and Berry phases (94 atoms): 802 s on 8 vCPUs (Intel Xeon)."]}